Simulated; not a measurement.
{"conductor": "Rh (fcc)", "space_group": "Fm-3m (225)", "shape": "a free-standing wire along [100]", "atoms_in_the_bare_cut's_repeat": "Rh21", "nominal_diameter_nm_at_r²SCAN's_lattice": 0.98, "series": ["The wires of Rh (fcc) along [100]"], "about": "The ballistic conductance counts the channels that are open along the current, with the atoms at rest. It's the most that this perfect periodic structure could pass, with ideal contacts, and isn't a resistivity: a real line conducts far less once it's longer than a mean free path, and roughness can scatter its surface's states most.", "method": "Plane-wave PAW DFT in VASP, in r²SCAN, PBEsol, RPBE and PBEsol+SOC, at 450 eV, with the datasets Rh_pv, about 11 Å of vacuum and no dipole correction. The structure is r²SCAN's, and in PBEsol and RPBE it's scaled evenly to that method's own bulk volume, without being relaxed again. PBEsol+SOC adds spin–orbit coupling to PBEsol's converged potential, without further self-consistency. The self-consistent run, which gives the work function, has a Gaussian smearing of 0.06 eV, and k-points that span 60 Å or more. In its fixed potential we took the bands and their slopes at 51 k-points in r²SCAN, on a mesh that is 3 times as fine near the Fermi level. Our own script then continued each level linearly across its cell of that mesh, found the chemical potential at 300 K, and averaged the number of open channels over the electrons' energies. The bulk's values are calculated likewise, along the same direction. The nominal diameter and cross-section are those of a cylinder that holds the conductor's atoms at the bulk's mean volume for an atom. The excess energy is at 0 K, over as much of the bulk crystal as its atoms make. 1 fΩ m² is 10⁻¹⁵ Ω m², and one quantum is 77.5 µS.", "structure_found_by": "Of the round cuts of about this diameter through the crystal, we took the one that breaks the fewest bonds for its girth, by a count of bonds and not by DFT. It keeps r²SCAN's bulk lattice along its axis, in the shortest repeat. PBEsol relaxed all its atoms, both as cut and from a shaken start with no symmetry. The shaken one ended no lower, to within 7 meV, so r²SCAN then relaxed the other. Longer repeats and other packings weren't searched, so it needn't be the lowest form, and a real wire might reconstruct or break up. r²SCAN's relaxation has 0.1 eV of smearing, and k-points that span 40 Å or more. With those it also tried a start with parallel moments and one with mixed signs. The cell is 0.044 eV lower with moments, so it was relaxed again with them. r²SCAN's final run at that structure had a largest moment of 0.85 μB and a conductance along [100] of 1.12 per fΩ m². Another start ended in a different state, 5.3 meV higher, with a largest moment of 0.89 μB. We then relaxed the wire once more from that start, with k-points that span 150 Å and the final run's smearing, and with each stage taking the last one's density. On those k-points it ended 34 meV below the earlier structure, which wasn't relaxed again, and on the final run's it lay 44 meV below the first state. The results are all at this last structure, where the other methods start from its moments, and take a start from larger ones only if it ends over 3 meV lower. Another magnetic order may be lower still.", "tests": "Our sums gave free electrons' exact conductance within 1% in one, two and three dimensions, but they can miscount at a node or a small gap, usually upwards, unless the mesh there is very fine. Several metals' bulk conductances are within about 1% of those that a second code, our DFT code, gave by another method, and CoSi's and CuAl2's within 3%. A finer mesh moved most tested bulks' by at most about 1%. In six wires, of Cu, Ru, Mo, NiAl, CoSi and NbAs, a cutoff of 600 eV, 5 Å more vacuum or denser k-points in the self-consistent run moved r²SCAN's conductance by at most 1.3%, its excess energy by 0.2% and its work function by 0.09 eV (2%). Two other settings matter more. ", "lab_check": "The conductance hasn't been checked against measurements. The work functions missed our check, on 24 clean faces of ten elements, in films of 1.5 nm or more, against Derry, Kern and Worth's recommended values (as arXiv:1902.07811 quotes them). On average r²SCAN's were 0.28 eV (5.9%) off, PBEsol's 0.20 eV (4.2%) and RPBE's 0.41 eV (8.7%), mostly too low, where our mark was 5%. Their changes between faces were 38 to 43% off, against a mark of 35%, though about 89% had the right sign.", "doubts": ["Some of these results are doubtful; see the notes after them."], "results": {"r²SCAN": {"ballistic_conductance_along": {"[100]": {"in_quanta_of_2e2_over_h": 12.1, "per_area_of_the_cross_section_per_fOhm_m2": 1.24, "the_bulk's_per_fOhm_m2": 2.38, "over_the_bulk's": 0.52, "quanta_with_the_chemical_potential_shifted_by_eV": {"-0.2": 13.6, "-0.1": 14.3, "+0.1": 12.4, "+0.2": 11.0}, "percent_in_the_up_spin": 53, "conductivity_over_the_bulk's_if_all_states_had_one_lifetime": 0.279}}, "density_of_states_at_the_chemical_potential_per_eV_and_atom_of_the_conductor": 1.36, "the_bulk's_density_of_states": 1.23, "work_function_eV": 4.49, "excess_energy_eV_per_atom": 0.982, "excess_energy_per_nominal_surface_J_m2": 2.81, "moments_in_the_atoms'_spheres_muB": {"least": 0.15, "most": 0.94, "sum": 13.33}}, "PBEsol": {"lengths_scaled_by": 0.9935, "ballistic_conductance_along": {"[100]": {"in_quanta_of_2e2_over_h": 11.5, "per_area_of_the_cross_section_per_fOhm_m2": 1.19, "the_bulk's_per_fOhm_m2": 2.39, "over_the_bulk's": 0.496, "quanta_with_the_chemical_potential_shifted_by_eV": {"-0.2": 11.6, "-0.1": 11.7, "+0.1": 9.88, "+0.2": 12.4}, "conductivity_over_the_bulk's_if_all_states_had_one_lifetime": 0.179}}, "density_of_states_at_the_chemical_potential_per_eV_and_atom_of_the_conductor": 1.67, "the_bulk's_density_of_states": 1.24, "work_function_eV": 4.73, "excess_energy_eV_per_atom": 1.055, "excess_energy_per_nominal_surface_J_m2": 3.06, "moments_in_the_atoms'_spheres_muB": "none"}, "RPBE": {"lengths_scaled_by": 1.0128, "ballistic_conductance_along": {"[100]": {"in_quanta_of_2e2_over_h": 11.7, "per_area_of_the_cross_section_per_fOhm_m2": 1.17, "the_bulk's_per_fOhm_m2": 2.33, "over_the_bulk's": 0.501, "quanta_with_the_chemical_potential_shifted_by_eV": {"-0.2": 11.6, "-0.1": 11.7, "+0.1": 10.1, "+0.2": 13.7}, "conductivity_over_the_bulk's_if_all_states_had_one_lifetime": 0.181}}, "density_of_states_at_the_chemical_potential_per_eV_and_atom_of_the_conductor": 1.91, "the_bulk's_density_of_states": 1.38, "work_function_eV": 4.44, "excess_energy_eV_per_atom": 0.82, "excess_energy_per_nominal_surface_J_m2": 2.29, "moments_in_the_atoms'_spheres_muB": "none"}, "PBEsol+SOC": {"lengths_scaled_by": 0.9935, "ballistic_conductance_along": {"[100]": {"in_quanta_of_2e2_over_h": 8.8, "per_area_of_the_cross_section_per_fOhm_m2": 0.91, "the_bulk's_per_fOhm_m2": 2.35, "over_the_bulk's": 0.388, "quanta_with_the_chemical_potential_shifted_by_eV": {"-0.2": 11.0, "-0.1": 10.4, "+0.1": 8.19, "+0.2": 9.72}, "conductivity_over_the_bulk's_if_all_states_had_one_lifetime": 0.126}}, "density_of_states_at_the_chemical_potential_per_eV_and_atom_of_the_conductor": 1.61, "the_bulk's_density_of_states": 1.24}}, "agreement_on_the_conductance_per_area": {"[100]": {"range_across_methods_as_percent_of_their_mean": 29, "it_is": "below the bulk's in every method"}}, "inside_the_wire": {"about": "In r²SCAN. The shares of the conductance along [100] weigh each state by its projections on the atoms' spheres, which favour d orbitals.", "a_bond_joins_atoms_of_the_ideal_cut_within_A": 3.23, "percent_of_the_bulk's_bonds_lost": 27, "mean_change_in_a_bond's_length_percent": -1.6, "widest_distance_across_between_nuclei_A": 8.3, "percent_of_atoms_that_lost_a_bond": 76, "percent_of_the_conductance_on_those": 79}, "structure_in_r²SCAN": {"repeat_A": [[3.8045, 0.0, 0.0]], "currents'_directions": {"[100]": [1.0, 0.0, 0.0]}, "atoms_A": [["Rh", 0.0, 4.875, 8.444], ["Rh", 1.902, 6.184, 7.134], ["Rh", 1.902, 3.566, 9.753], ["Rh", 1.902, 6.184, 9.753], ["Rh", 1.902, 3.566, 7.134], ["Rh", 0.0, 7.598, 8.444], ["Rh", 0.0, 4.875, 5.72], ["Rh", 0.0, 4.875, 11.167], ["Rh", 0.0, 2.152, 8.444], ["Rh", 0.0, 7.482, 5.837], ["Rh", 0.0, 2.268, 11.05], ["Rh", 0.0, 7.482, 11.051], ["Rh", 0.0, 2.268, 5.837], ["Rh", 1.902, 8.793, 7.107], ["Rh", 1.902, 6.213, 4.526], ["Rh", 1.902, 8.793, 9.781], ["Rh", 1.902, 0.957, 7.107], ["Rh", 1.902, 3.537, 12.362], ["Rh", 1.902, 0.957, 9.78], ["Rh", 1.902, 3.538, 4.526], ["Rh", 1.902, 6.212, 12.362]], "their_moments_muB": [0.17, 0.15, 0.15, 0.15, 0.15, 0.69, 0.69, 0.69, 0.69, 0.57, 0.57, 0.57, 0.57, 0.94, 0.94, 0.94, 0.94, 0.94, 0.94, 0.94, 0.94]}, "notes_on_the_results": {"doubts": ["It has moments in r²SCAN, unlike the bulk in these runs. r²SCAN tends to overestimate a metal's moments, so they may be too large or spurious.", "The methods differ by over half on the largest moment, which is part of their spread.", "In r²SCAN two starts ended in different states of the spins, and this is the lowest that we found."]}, "run_times": ["r²SCAN relaxation of a bulk crystal, in VASP, 2 runs (1 atoms): 15 to 30 s each on 16 vCPUs (AMD EPYC).", "r²SCAN bands of a bulk crystal, in VASP (1 atoms): 231 s on 16 vCPUs (Intel Xeon).", "PBEsol relaxation of a bulk crystal, in VASP, 2 runs (1 atoms): 5 to 12 s each on 16 vCPUs (AMD EPYC).", "PBEsol bands of a bulk crystal, in VASP (1 atoms): 99 s on 16 vCPUs (AMD EPYC).", "RPBE relaxation of a bulk crystal, in VASP, 2 runs (1 atoms): 14 to 16 s each on 16 vCPUs (AMD EPYC).", "RPBE bands of a bulk crystal, in VASP (1 atoms): 103 s on 16 vCPUs (AMD EPYC).", "PBEsol bands with spin–orbit coupling of a bulk crystal, in VASP (1 atoms): 323 s on 16 vCPUs (AMD EPYC).", "PBEsol relaxation of a wire, in VASP, 2 runs (21 atoms): 271 to 377 s each on 32 vCPUs (AMD EPYC).", "r²SCAN relaxation of a wire, in VASP, 2 runs (21 atoms): 444 to 1,343 s each on 32 vCPUs (AMD EPYC, Intel Xeon).", "r²SCAN single point of a wire, in VASP, 7 runs (21 atoms): 639 to 3,507 s each on 32 vCPUs (AMD EPYC, Intel Xeon).", "r²SCAN bands of a wire, in VASP (21 atoms): 4,539 s on 32 vCPUs (AMD EPYC).", "r²SCAN single point of a bulk crystal, in VASP (1 atoms): 63 s on 16 vCPUs (AMD EPYC).", "PBEsol bands of a wire, in VASP, 2 runs (21 atoms): 2,342 to 2,372 s each on 32 vCPUs (AMD EPYC).", "PBEsol single point of a wire, in VASP, 2 runs (21 atoms): 360 to 390 s each on 32 vCPUs (AMD EPYC, Intel Xeon).", "PBEsol single point of a bulk crystal, in VASP (1 atoms): 27 s on 16 vCPUs (AMD EPYC).", "RPBE bands of a wire, in VASP, 2 runs (21 atoms): 2,093 to 2,415 s each on 32 vCPUs (AMD EPYC).", "RPBE single point of a wire, in VASP, 2 runs (21 atoms): 458 to 528 s each on 32 vCPUs (AMD EPYC, Intel Xeon).", "RPBE single point of a bulk crystal, in VASP (1 atoms): 13 s on 16 vCPUs (Intel Xeon).", "PBEsol bands with spin–orbit coupling of a wire, in VASP, 2 runs (21 atoms): 3,842 to 6,537 s each on 32 vCPUs (AMD EPYC, Intel Xeon).", "r²SCAN relaxation and then bands of a wire, in VASP, 2 runs (21 atoms): 6,682 to 11,896 s each on 32 vCPUs (AMD EPYC, Intel Xeon)."]}